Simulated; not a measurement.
{"formula": "Rb2Ba3Br8", "space_group": "C2/m", "property": "Bader charges", "method": {"name": "r²SCAN+rVV10, with Bader's analysis of the density", "program": "our DFT code", "known_error": "In our tests on over 100 crystals, our DFT code's and VASP's mean charges of an element differed by 0.01 e in the median, and by about 0.3 e at most, in perchlorates, where our DFT code's match a calculation with all the electrons."}, "notes": ["A Bader charge is not an oxidation state: in a salt it's usually smaller, and in an alloy it also counts how the atoms share the space.", "Our own script averages the atoms' charges, and gives any maximum of the density on a bond between two like atoms of a non-metal or metalloid to those atoms.", "The remaining notes are on the crystal's structure and ground state.", "The gap of a halide in r²SCAN+rVV10 is typically 25 to 35% too narrow, by our tests."], "values": {"mean_charges_e": {"Rb": 0.87, "Ba": 1.56, "Br": -0.8}, "mean_basin_volumes_Å3": {"Rb": 29.7, "Ba": 28.6, "Br": 46.5}}, "structure": {"cell": {"a": 16.501, "b": 9.672, "c": 8.102, "beta": 111.22}, "sites": [["Rb", "4i", 0.2743, 0, 0.8493], ["Ba", "2a", 0, 0, 0], ["Ba", "4h", 0, 0.2608, 0.5], ["Br", "4i", 0.1081, 0, 0.4227], ["Br", "4i", 0.3841, 0, 0.5642], ["Br", "8j", 0.1188, 0.2226, 0.9067]], "relaxed_in": "r²SCAN+rVV10", "starting_structure": "a calculated one from the Alexandria database"}, "ground_state": {"method": "r²SCAN+rVV10", "program": "our DFT code", "energy_above_hull_meV_per_atom": 114, "magnetic_order": "none"}, "notes_on_the_results": {"notes": ["The basins leave out 14% of the cell, where the density is under 0.001 electrons per bohr³."]}, "run_times": {"this_property": ["Our DFT code, r²SCAN+rVV10 single point with Bader charges (13 atoms, 72 k-points): 10 s on 16 vCPUs (Intel Xeon)."]}}